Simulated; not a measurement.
{"formula": "CsPaCl14", "space_group": "P1", "property": "effective masses", "method": {"name": "r²SCAN+rVV10 without spin–orbit coupling or phonons, as the bare bands' conductivity masses, averaged over each edge's carriers at 300 K", "program": "The DFT code and BoltzTraP2 26.3.1"}, "notes": ["A carrier's mass is the harmonic mean over directions.", "The distance to the next band is the least at one k-point, among the states within 0.1 eV of the edge.", "A density-of-states mass gives the effective density of states at 300 K, and can lie under the conductivity mass where a band isn't parabolic.", "Values are capped at 50 mₑ. A heavier mass is only rough, and the interpolation's noise can make it far too light.", "In reality an actinide's 5f bands are much changed by spin–orbit coupling and by correlation, which are left out, so the figures for any edge that is made of them are only a rough guide.", "Coordinates of k are in the reciprocal axes of the conventional cell.", "The remaining notes are on the crystal's structure and ground state.", "Few compounds of Pa have been made, so a missing competing phase is likelier than usual.", "DFT overbinds the Cl₃⁻ ion. In our test of the free ion, Cl⁻ and Cl₂ bind by 1.07 eV in CCSD(T), but by 1.50 in r²SCAN and 1.29 in HSE06. So a crystal that holds it can seem more stable than it is, by about that difference for each ion. In our tests on three salts of Br₃⁻ and I₃⁻, which are measured from the solid halogens, r²SCAN and HSE06 differed by under 0.1 eV, against 0.6 to 0.7 for those of F₃⁻.", "Where empty 5f levels set the gap, that in r²SCAN+rVV10 can be far narrower than a hybrid functional's, and we haven't tested it against measurement."], "caution": "Some of these results are doubtful; see the notes after them.", "structure": {"cell": {"a": 6.124, "b": 6.974, "c": 11.246, "alpha": 89.11, "beta": 94.71, "gamma": 86.38}, "sites": [["Cs", "1a", 0, 0, 0], ["Pa", "1a", 0.5919, 0.4499, 0.7343], ["Cl", "1a", 0.3818, 0.4209, 0.5349], ["Cl", "1a", -0.0814, 0.2445, 0.6771], ["Cl", "1a", 0.3552, 0.4046, 0.0765], ["Cl", "1a", 0.127, 0.3948, 0.2029], ["Cl", "1a", 0.1995, 1.057, 0.4222], ["Cl", "1a", 0.2815, 0.6717, 0.7978], ["Cl", "1a", 0.7828, 0.7532, 0.644], ["Cl", "1a", 0.5248, -0.0545, 0.1551], ["Cl", "1a", 0.4774, -0.0974, 0.5281], ["Cl", "1a", 0.6689, 0.6762, 0.2543], ["Cl", "1a", 0.4586, 0.1467, 0.825], ["Cl", "1a", 0.8019, 0.5147, -0.0661], ["Cl", "1a", 0.8177, 0.3988, 0.352], ["Cl", "1a", 0.9722, 0.8648, 0.3473]], "relaxed_in": "r²SCAN+rVV10", "starting_structure": "a calculated one from the Alexandria database"}, "values": {"electron_mass_mₑ": "over 50", "electron_masses_by_direction_mₑ": {"at 2° from b": "over 50", "at 3° from the normal to the bc plane": "over 50", "at 3° from c": "over 50"}, "electron_density_of_states_mass_mₑ": 19, "effective_density_of_conduction_states_at_300_K_per_cm3": 2e+21, "conduction_bottom_at": "zone-boundary point k = (0.5, 0, −0.5)", "distance_to_the_next_conduction_band_eV": 0.25, "hole_mass_mₑ": 9.2, "hole_masses_by_direction_mₑ": {"at 11° from [1−10]": 5.7, "at 18° from [110]": 6.8, "normal to the ab plane": "over 50"}, "hole_density_of_states_mass_mₑ": 7.1, "effective_density_of_valence_states_at_300_K_per_cm3": 4.8e+20, "valence_top_at": "zone-boundary point k = (0.5, 0, 0)", "distance_to_the_next_valence_band_eV": 0.05}, "ground_state": {"method": "r²SCAN+rVV10", "program": "dft", "energy_above_hull_meV_per_atom": 89, "magnetic_order": "none"}, "notes_on_the_results": {"notes": ["Electrons, whose edge lies at the zone-boundary point k = (0.5, 0, −0.5): 92 mₑ at 2° from b, 210 at 3° from the normal to the bc plane and 920 at 3° from c, with a harmonic mean of 180. Their density-of-states mass, with all bands and valleys, is 18.7 mₑ. At the edge's own wavevector, the next band lies 0.27 eV higher. Among the states within 0.1 eV of the edge, that vertical distance falls to about 0.25 eV.", "The valence band comes within 0.02 eV of its top at the zone-boundary point k = (0.5, 0, −0.5) too.", "Holes, whose edge lies at the zone-boundary point k = (0.5, 0, 0): 5.69 mₑ at 11° from [1−10], 6.78 at 18° from [110] and 430 normal to the ab plane, with a harmonic mean of 9.22. Their band comes within 0.02 eV of that edge at the zone-boundary point k = (0.5, 0, −0.5), where the gap counts as direct. Their density-of-states mass, with all bands and valleys, is 7.12 mₑ. At the edge's own wavevector, the next band lies 0.12 eV lower. Among the states within 0.1 eV of the edge, that vertical distance falls to about 0.05 eV.", "The remaining notes are on the crystal's structure and ground state.", "The crystal's relaxation moved far from the starting structure.", "The crystal's strongest bonds, judged by their lengths, formed layers before its relaxation, and now form a three-dimensional network."], "on_the_method": {"known_error": "We have no test on bands as narrow as its electrons' and holes', whose masses depend strongly on the functional, and whose real carriers often hop as small polarons."}}, "run_times": {"this_property": ["r²SCAN+rVV10 single point with band energies, 4 runs (16 atoms, 24 k-points): from 9 s (bands at 58 k-points) to 1.8 min (bands at 320 k-points) on 16 vCPUs, summing to 2.6 min.", "BoltzTraP2, band interpolation and Boltzmann transport (16 atoms, 7 bands, 314 irreducible k-points): 2 s on 4 vCPUs (AMD EPYC).", "Together these used 43 vCPU-minutes."]}}